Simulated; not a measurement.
{"formula": "NiPt3B2", "space_group": "C2/m", "property": "surface energy and work function", "of": {"face": "(0 1 0)", "termination": "NiPt3B2, with NiPt3B2 at 1.72 Å beneath it as cut"}, "method": {"name": "r²SCAN on a slab", "program": "dft", "known_error": "In our r²SCAN tests, work functions were 0.2 eV too low on average and up to 0.7 (37 faces of 16 crystals), and five elements' mean surface energies within 21% of measurement; compounds' are untested."}, "notes": ["The slab has no spin, so any moment that Ni would take up at the face is left out.", "The surface stress is rough: in our test on one face of a metal, it went from 0.8 to 1.9 N/m with the mesh and the thickness.", "The cut breaks 14.2 Pt–B (2.19 to 2.24 Å), 9.5 Ni–Pt (2.56 to 2.59 Å), 9.5 Pt–Pt (2.72 to 2.81 Å) and 4.7 Ni–B (2.12 Å) bonds per nm², for the two new faces together.", "The slab is bare and stoichiometric. A learned potential (PET-OMat) chose its cut and starting positions, from which r²SCAN relaxed it, with its middle held. A reconstruction may have been missed, and no other thickness was tried.", "The values leave out spin–orbit coupling."], "values": {"surface_energy_J_per_m2": 1.81, "work_function_eV": 5.2, "tensile_surface_stress_averaged_over_directions_N_per_m": 2.2, "outer_atoms_move_out_from_slab_middle_A": {"Ni": -0.03, "B": -0.12, "Pt": {"least": -0.14, "greatest": 0.04}}}, "structure": {"cell": {"a": 12.099, "b": 3.434, "c": 7.454, "beta": 110.5}, "sites": [["Ni", "4i", 0.0648, 0, 0.1689], ["Pt", "4i", 0.1685, 0, 0.533], ["Pt", "4i", 0.304, 0, 0.9149], ["Pt", "4i", 0.4499, 0, 0.2958], ["B", "4i", 0.1132, 0, 0.9064], ["B", "4i", 0.3622, 0, 0.6649]], "relaxed_in": "r²SCAN", "starting_structure": "a calculated one from the Alexandria database", "slab": {"atoms": 72, "thickness_A": 10.3, "surface_cell": {"a": 7.45, "b": 11.78, "gamma": 105.8}}}, "ground_state": {"method": "r²SCAN", "program": "dft", "energy_above_hull_meV_per_atom": 11, "magnetic_order": "none"}, "run_times": {"this_property": ["The learned potential PET-OMat, first guess at the structure, which DFT may not use (12 atoms): 11 s on 4 vCPUs (AMD EPYC).", "The learned potential PET-OMat, screening and relaxations of candidate slabs, 3 runs (at most 112 atoms): from 72 s (1 face) to 4.7 min (16 faces) on 16 vCPUs (AMD EPYC), summing to 7.3 min.", "r²SCAN relaxation in a fixed cell, 3 runs (cell with vacuum): from 17 s (24 atoms, 66 k-points, 5 steps) to 81 s (72 atoms, 20 k-points, 5 steps) on 16 vCPUs, summing to 2.2 min.", "r²SCAN single point, 6 runs: from 21 s (24 atoms, 144 k-points, cell with vacuum) to 3.5 min (72 atoms, 40 k-points, cell with vacuum) on 16 vCPUs, summing to 6.2 min.", "Together these used 4.2 vCPU-hours.", "These runs were for 3 cuts of its faces together."]}}